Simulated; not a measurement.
{"formula": "BaPd2Ag", "space_group": "R-3m", "property": "orbital make-up of the electronic states", "method": {"name": "r²SCAN, with Löwdin's projections of the states", "program": "our DFT code", "known_error": "In our tests on 61 crystals, our DFT code and VASP agreed within 0.05 eV on a centre and 1 point on a share nine times in ten, but another choice of orbitals often changes a share by 10 to 60% of itself, and typically moves a centre by 0.1 eV, or by 0.3 for an early metal's d and 0.7 for a metal's p."}, "notes": ["Our DFT code projects the states on free atoms' orbitals, made orthogonal by Löwdin's method, and our own script averages over energy, so counts and shares are approximate.", "A shell's centre is the mean energy of the middle 80% of its filled states, over all its element's atoms, and its marks are the means around their 10% and 90% points. Its count includes its share of the bonds, so a formally empty shell has one too.", "Energies are from the Fermi level, and states are counted down to −12 eV, or −17 for Ba 5p. A shell may have gaps between its marks, so its centre is a mean and needn't be a level. Weight in a distant band can pull a mark far out, and the centre too.", "Densities of states are of both spins, and are converged to about 5%, except beside narrow peaks and in dips. Those at the Fermi level are averaged over about 0.1 eV, so beside a steep edge they take in its tail.", "The empty d shell of Ba is projected on for the shares, and not for the counts.", "The d shell of Ba is wide enough to take in part of the neighbours' states, so its weight at the Fermi level can be too high.", "These states are calculated without spin–orbit coupling, which would split Ba 5p."], "caution": "Some of these results are doubtful; see the notes after them.", "values": {"filled_shells": {"Ba 5p": {"electrons_per_atom": 6.0, "centre_eV": -13.76, "lower_mark_eV": -13.9, "upper_mark_eV": -13.6}, "Pd 4d": {"electrons_per_atom": 9.6, "centre_eV": -2.38, "lower_mark_eV": -4.1, "upper_mark_eV": -1.2}, "Ag 4d": {"electrons_per_atom": 9.8, "centre_eV": -4.6, "lower_mark_eV": -5.3, "upper_mark_eV": -2.7}}, "states_at_the_fermi_level_per_eV_per_atom": 0.32, "mean_states_per_eV_per_atom_in_ranges_from_the_fermi_level": {"−1.5 to 0 eV": 0.79, "−0.3 to 0 eV": 0.33, "0 to 0.3 eV": 0.35, "0 to 1.5 eV": 0.43}, "shares_at_the_fermi_level_percent": {"Pd 4d": 27, "Ba 5d": 23, "Ag 4d": 4, "the rest": 47}, "states_at_the_fermi_level_per_eV_per_atom_of_its_element": {"Ba 5d": 0.29, "Pd 4d": 0.17, "Ag 4d": 0.048}}, "structure": {"cell": {"a": 4.671, "c": 15.827}, "sites": [["Ba", "3a", 0, 0, 0], ["Pd", "6c", 0, 0, 0.1892], ["Ag", "3b", 0, 0, 0.5]], "relaxed_in": "r²SCAN", "starting_structure": "a calculated one from the Alexandria database"}, "ground_state": {"method": "r²SCAN", "program": "our DFT code", "energy_above_hull_meV_per_atom": 87, "magnetic_order": "none"}, "notes_on_the_results": {"notes": ["Within 1.5 eV of the Fermi level the density of states, per eV and atom and averaged over about 0.1 eV, is highest (1.85) at −1.40 eV. It stays above half of that from −1.58 to −0.98 eV, which reaches beyond those 1.5 eV. Within 1.5 eV of the Fermi level it is lowest (0.32) at the Fermi level.", "The rest of the states lies in shells that aren't named, such as most elements' outer s, or in no orbital, as between the atoms. At the Fermi level it is so large that the named shells are a poor description. Most metals' empty p shells aren't projected on, so their neighbours' counts and shares take in part of that weight."]}, "run_times": {"this_property": ["Our DFT code, r²SCAN single point with density of states, 2 runs (4 atoms, 9×9×9 k-mesh, 17×17×17 k-mesh for the density of states): 25 to 45 s each on 4 vCPUs.", "Of these, the runs added for the analysis of the shells (methods run: r²SCAN) used 1.7 vCPU-minutes.", "Of these, the runs added for the analysis of the Fermi level (methods run: r²SCAN) used 3.0 vCPU-minutes.", "A calculation may also rest on runs that weren't added for it."]}}